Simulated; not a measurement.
{"formula": "Ag2VO2(AsO4)", "space_group": "P-1", "property": "Seebeck coefficient against doping and temperature", "of": {"carriers": "holes"}, "method": {"name": "Boltzmann equation at a constant relaxation time, on HSE06's bands with spin–orbit coupling, as our own script fitted them to its levels and r²SCAN's", "program": "The DFT code and BoltzTraP2 26.3.1", "known_error": "In our only tests with gaps over 1 eV in r²SCAN, on three oxides and TiCoSb, whose gaps reach 2.2 eV, it fell short of all 14 measured coefficients, typically by a third."}, "notes": ["BoltzTraP2 interpolated the bands from 334 k-points that symmetry leaves distinct, and misses further points near the edges by about 1 meV.", "Each mass is that of one parabolic band with as many holes and the same conductivity or Seebeck coefficient.", "The values without an axis are for grains of all orientations side by side. In so low a symmetry the axes are the conductivity's principal ones, which are found anew at each doping and temperature.", "While one sign of carrier conducts, the coefficient depends on how the relaxation time changes with energy, and not on its length. The second set of values has scattering in proportion to the density of states, which in doped crystals missed measurements by more, nearly always falling short, and sometimes had the wrong sign.", "Doping only moves the Fermi level in the static crystal's bands, which is crude at 10²¹ per cm³. Phonon drag and polarons are left out, and whether the crystal can be so doped or so heated isn't calculated.", "The remaining notes are on the crystal's structure and ground state.", "r²SCAN puts Cu's and Ag's filled d levels too high, so such a compound's gap is typically 0.8 to 1.5 eV too narrow, and can close."], "caution": "Some of these results are doubtful; see the notes after them.", "values": {"net_doping_per_cm3": [1e+18, 1e+19, 1e+20, 1e+21], "seebeck_coefficient_microvolt_per_K": {"300 K": [735, 537, 339, 147], "600 K": [796, 598, 399, 202], "900 K": [827, 629, 430, 232]}, "seebeck_coefficient_with_scattering_by_density_of_states_microvolt_per_K": {"300 K": [686, 488, 293, 117], "600 K": [779, 581, 384, 193], "900 K": [822, 624, 426, 231]}, "seebeck_coefficient_by_axis_microvolt_per_K": {"best conducting": {"300 K": [730, 531, 334, 144], "600 K": [798, 599, 401, 208], "900 K": [834, 636, 438, 240]}, "second": {"300 K": [749, 551, 353, 155], "600 K": [792, 594, 394, 191], "900 K": [812, 614, 416, 215]}, "third": {"300 K": [715, 517, 320, 138], "600 K": [802, 603, 405, 213], "900 K": [844, 646, 448, 252]}}, "conductivity_over_relaxation_time_1e18_per_ohm_m_s": {"300 K": [0.0052, 0.051, 0.51, 4.4], "600 K": [0.0035, 0.035, 0.35, 3.2], "900 K": [0.0028, 0.028, 0.27, 2.6]}, "conductivity_over_relaxation_time_by_axis_1e18_per_ohm_m_s": {"best conducting": {"300 K": [0.0074, 0.073, 0.72, 6.2], "600 K": [0.0049, 0.049, 0.48, 4.5], "900 K": [0.0039, 0.039, 0.39, 3.7]}, "second": {"300 K": [0.0059, 0.059, 0.59, 5.4], "600 K": [0.0043, 0.043, 0.42, 3.8], "900 K": [0.0032, 0.032, 0.32, 2.9]}, "third": {"300 K": [0.0022, 0.022, 0.21, 1.7], "600 K": [0.0014, 0.014, 0.14, 1.3], "900 K": [0.0012, 0.012, 0.12, 1.1]}}, "fermi_level_below_the_valence_band_top_eV": {"300 K": [-0.16, -0.1, -0.04, 0.03], "600 K": [-0.38, -0.26, -0.14, -0.02], "900 K": [-0.62, -0.44, -0.26, -0.07]}, "conductivity_mass_in_electron_masses": {"300 K": [5.5, 5.5, 5.6, 6.4], "600 K": [8.0, 8.0, 8.1, 8.8], "900 K": [10, 10, 10, 11]}, "seebeck_mass_in_electron_masses": {"300 K": [6.5, 6.5, 6.5, 6.0], "600 K": [5.2, 5.2, 5.2, 4.9], "900 K": [4.4, 4.4, 4.4, 4.2]}, "highest_power_factor_over_relaxation_time_1e10_W_per_m_K2_s": {"300 K": 10, "600 K": 13, "900 K": 14}, "doping_at_that_power_factor_per_cm3": {"300 K": 7e+20, "600 K": 1e+21, "900 K": 1e+21}, "seebeck_coefficient_at_that_power_factor_microvolt_per_K": {"300 K": 182, "600 K": 202, "900 K": 232}, "gap_of_these_bands_eV": 2.88}, "structure": {"cell": {"a": 6.424, "b": 6.376, "c": 7.098, "alpha": 92.69, "beta": 115.85, "gamma": 89.47}, "sites": [["Ag", "2i", 0.1098, 0.3851, 0.2106], ["Ag", "2i", 0.3136, 0.5956, 0.6514], ["V", "2i", 0.1196, 0.08, 0.7296], ["As", "2i", 0.3461, 0.8504, 0.1906], ["O", "2i", 0.0022, 0.7952, 0.4999], ["O", "2i", 0.1653, 0.9966, 0.2579], ["O", "2i", 0.2103, 0.2685, 0.9083], ["O", "2i", 0.2259, 0.8114, 0.926], ["O", "2i", 0.3963, 0.6191, 0.3075], ["O", "2i", 0.4075, 0.0053, 0.7201]], "relaxed_in": "r²SCAN", "starting_structure": "a calculated one from the Materials Project"}, "ground_state": {"method": "r²SCAN", "program": "dft", "energy_above_hull_meV_per_atom": 1, "magnetic_order": "none"}, "notes_on_the_results": {"notes": ["The holes are so heavy that they may hop rather than move in bands, which the calculation assumes.", "The bands are r²SCAN's, corrected by a fit to HSE06's own levels at 44 k-points. Near the edges the fit misses a point that is left out of it by about 5 meV, on average.", "The bands have a gap of 2.88 eV, against a gap of 1.67 eV in r²SCAN with spin–orbit coupling.", "Within 0.3 eV of their top, the valence bands have maxima at a point near k = (0.29, 0.32, 0.15) (2 valleys), at a point near k = (0.28, 0.15, 0.02) (2 valleys, 0.10 eV lower) and at the zone-boundary point k = (0.5, 0, 0) (one valley, 0.27 eV lower). Here k is in the reciprocal axes of the conventional cell. Valleys with a barrier of under 15 meV between them count as one.", "The highest power factor is sought among the dopings of 10¹⁷ to 10²¹ per cm³ that give the coefficient the carriers' own sign, and leave the Fermi level within 0.5 eV of the gap. At 600 and 900 K it is still rising at one of those limits.", "The remaining notes are on the crystal's structure and ground state.", "The crystal's relaxation moved far from the starting structure."]}, "run_times": {"this_property": ["r²SCAN+SOC single point with band energies, 6 runs (20 atoms, 36 k-points): from 22 s (bands at 14 k-points) to 51 s (bands at 75 k-points) on 16 vCPUs (AMD EPYC), summing to 4.1 min.", "Gaussian-process model of a hybrid's correction to the bands, 3 runs: 2 to 3 s each on 4 vCPUs (AMD EPYC), summing to 8 s.", "HSE06+SOC single point with band energies, 5 runs (20 atoms, 3×3×3 k-mesh, bands at 6 k-points, light settings): 77 s to 1.8 min each on 32 vCPUs (AMD EPYC), summing to 7.3 min.", "BoltzTraP2, band interpolation and Boltzmann transport (20 atoms, 14 bands, 334 irreducible k-points): 5 s on 4 vCPUs (AMD EPYC).", "BoltzTraP2, band interpolation and search for valleys (20 atoms, 14 bands, 334 irreducible k-points): 2 s on 4 vCPUs (AMD EPYC).", "Together these used 5.0 vCPU-hours."]}}